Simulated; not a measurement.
{"formula": "Cu6Au", "space_group": "R-3m", "property": "electric field gradients and quadrupole couplings", "method": {"name": "r²SCAN", "program": "dft", "known_error": "These runs use's own PAW data, which differ from the ground state's."}, "notes": ["The gradients are for atoms at rest. Vzz is the tensor's principal value of largest size. A coupling is the size of eQVzz/h, for the isotope's tabulated quadrupole moment Q (Stone, IAEA, INDC(NDS)-0833, 2021). A site's number counts its element's sites in the structure's order.", "Spin–orbit coupling is left out, which can move the gradients at and beside Au. In our tests it moved some heavy elements' by next to nothing, and Bi's in Bi₂Se₃ by over half."], "caution": "Some of these results are doubtful; see the notes after them.", "structure": {"cell": {"a": 4.111, "c": 17.85}, "sites": [["Cu", "6c", 0, 0, 0.1448], ["Cu", "6c", 0, 0, 0.2794], ["Cu", "6c", 0, 0, 0.4302], ["Au", "3a", 0, 0, 0]], "relaxed_in": "r²SCAN", "starting_structure": "a calculated one from the Alexandria database"}, "values": {"sites": {"Cu1": {"Vzz_1e21_V_per_m2": -0.8, "asymmetry": 0.0, "isotope": "63Cu", "quadrupole_coupling_size_MHz": 4.23, "highest_NQR_line_MHz": 2.12}, "Cu2": {"Vzz_1e21_V_per_m2": 0.81, "asymmetry": 0.0, "isotope": "63Cu", "quadrupole_coupling_size_MHz": 4.3, "highest_NQR_line_MHz": 2.15}, "Cu3": {"Vzz_1e21_V_per_m2": 0.31, "asymmetry": 0.0, "isotope": "63Cu", "quadrupole_coupling_size_MHz": 1.63, "highest_NQR_line_MHz": 0.817}, "Au": {"Vzz_1e21_V_per_m2": -3.47, "asymmetry": 0.0, "Vzz_axis": "along c (towards a neighbouring Cu)", "isotope": "197Au", "quadrupole_coupling_size_MHz": 45.9, "highest_NQR_line_MHz": 22.9}}}, "ground_state": {"method": "r²SCAN", "program": "dft", "energy_above_hull_meV_per_atom": 49, "magnetic_order": "none"}, "notes_on_the_results": {"notes": ["At Au, a coarser mesh of k-points changes the gradient by 10%.", "By Löwdin's projections in the DFT code, Au's d orbitals hold 9.75 electrons, and dxy + dx²−y² − (dxz + dyz)/2 − dz² is +0.01, with z along the axis of Vzz. These counts move charge from anions to cations, so they compare only between sites with like neighbours, and to about 0.03 electron. A positive imbalance makes Vzz more positive, but uneven p orbitals, which aren't counted, often outweigh it.", "The gradient at Au is less sure than the known error says. Those of linear gold(I) were 11 to 38% too small, and those of square-planar gold(III) up to 1.9 mm/s off, most of all where the measured one is near zero.", "At Cu1, Cu2 and Cu3, a coarser mesh of k-points may change the gradient by up to a quarter, or by 0.04 × 10²¹ V/m² where it is small."]}, "run_times": {"this_property": ["r²SCAN single point with electric field gradients (7 atoms, 5,324 k-points): 2.1 min on 4 vCPUs (Intel Xeon).", "r²SCAN single point with electric field gradients on a coarser k-mesh as a check (7 atoms, 2,560 k-points): 57 s on 4 vCPUs (Intel Xeon).", "r²SCAN single point (7 atoms, 1,323 k-points): 27 s on 4 vCPUs (AMD EPYC).", "Together these used 14 vCPU-minutes."]}}